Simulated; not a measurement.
{"formula": "BaAgSb", "space_group": "P-6m2", "property": "refractive index and optical absorption", "method": {"name": "r²SCAN+rVV10 by independent particles, moved to HSE06's gap, without excitons, local fields, phonons or spin–orbit coupling", "program": "dft", "known_error": "In our tests on 54 crystals with direct gaps over 1.2 eV, it missed the refractive index measured below the gap by 3% on average, while Abbe numbers were about a quarter too high, and absorption near the edge was often only half the measured."}, "notes": ["If p, d or f levels of Sb form a band edge, spin–orbit coupling mixes them, which can shrink the spread between polarisations.", "The onsets share the error of HSE06's gap. In our tests on 80 compounds of Cu or Ag, HSE06 missed the measured gap by 0.35 eV on average, and was usually too narrow."], "caution": "Some of these results are doubtful; see the notes after them.", "structure": {"cell": {"a": 4.793, "c": 4.74}, "sites": [["Ba", "1a", 0, 0, 0], ["Ag", "1d", "1/3", "2/3", 0.5], ["Sb", "1f", "2/3", "1/3", 0.5]], "relaxed_in": "r²SCAN+rVV10", "starting_structure": "a calculated one from the Alexandria database"}, "values": {"refractive_index_at_long_wavelengths": 3.36, "electronic_permittivity": 11.4, "refractive_index_at_589_nm": 4.76, "refractive_index_at_589_nm_by_polarisation": {"across c": 5.2, "along c": 3.88}, "birefringence_at_long_wavelengths": 0.673, "birefringence_at_589_nm": 1.324, "abbe_number": null, "onset_of_direct_absorption_at_1_per_μm_eV": 1.43, "onset_above_band_gap_eV": 1.06, "onset_of_direct_absorption_at_10_per_μm_eV": 1.95, "direct_absorption_at_589_nm_per_μm": 16, "efficiency_of_an_ideal_solar_cell_0.5_μm_thick_by_direct_absorption_percent": 3.2}, "ground_state": {"method": "r²SCAN+rVV10", "program": "dft", "energy_above_hull_meV_per_atom": 33, "magnetic_order": "none"}, "notes_on_the_results": {"notes": ["Every transition is moved up by 0.36 eV, which makes the least direct gap 1.42 eV, as in HSE06. The band gap in HSE06 is 0.36 eV, and without phonons nothing is absorbed between the two.", "The transition across r²SCAN+rVV10's least direct gap, at Γ, is allowed: its Kane energy 2|p|²/m is 9.13 eV, as a mean over polarisations (14 across c and 0.00 along c). That is summed over the 2 transitions within about 0.03 eV of the lowest.", "Some polarisation reaches 1 per μm at 1.42 eV, and at 1.78 eV all of them do, a spread of 0.36 eV. By axis, it is first reached at 1.42 eV across c and 1.78 eV along c.", "Up to 8 eV, the mean ε₂, smoothed by 0.1 eV, has peaks of 27 at 2.4 eV and 12 at 4.1 eV.", "Light of 589 nm lies above the direct gap, so the index there is the real part of a complex one, which we haven't tested and which can change fast with the wavelength. The mean index doesn't rise from 656 nm to 486, where it is 4.35 and 3.37, so it has no Abbe number.", "The mean indices, the absorption, its onsets and the efficiency are from n and k averaged over the three principal polarisations, whose permittivities are the eigenvalues of the complex tensor. The electronic permittivity is the mean of those eigenvalues in the static limit, and so needn't be the mean index squared. At 589 nm the three polarisations have indices of 3.88, 5.20 and 5.20, and coefficients 4πk/λ of 6.2, 21 and 21 per μm. Where the polarisations differ much, a real film or powder can be far from their mean, depending on its grains' size and orientation.", "Sunlight (AM1.5G) offers 67.4 mA/cm² above the band gap of 0.36 eV, of which a film 500 nm thick on a mirror, with no reflection at its front, absorbs 31.5 by direct transitions. With only the radiative loss of a perfect absorber with that gap, a film's efficiency would be 3.2%. With so indirect a gap a real film also absorbs with a phonon's help, as silicon does, and could be far more efficient.", "Spin–orbit coupling, which is left out, narrows the least direct gap by 0.12 eV, and may move the onsets by as much. A solar cell's efficiency could be far from this one.", "The remaining notes are on the crystal's structure and ground state.", "The crystal lies 33 meV per atom above another structure of this formula, one from the Materials Project in space group P6_3/mmc.", "In r²SCAN+rVV10, a gap as narrow as this crystal's is often half the real one, or less."]}, "run_times": {"this_property": ["HSE06 single point (3 atoms, 6×6×6 k-mesh): 22 s on 16 vCPUs (Intel Xeon).", "r²SCAN+rVV10 single point with independent-particle optics (3 atoms, 9×9×9 k-mesh, 45 bands, k·p interpolation between the k-points): 22 s on 4 vCPUs (AMD EPYC).", "r²SCAN+rVV10 single point with independent-particle optics (3 atoms, 9×9×9 k-mesh, 1 k-point for the optics, 11 empty bands): 14 s on 4 vCPUs (AMD EPYC).", "Together these used 8.3 vCPU-minutes."]}}